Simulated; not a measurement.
{"step": "CHCHCCCHCHCCH* → CHCCHCHCC* + C2H2*", "face": "Rh(100)", "about": "Part of a network of reactions for the thermal atomic layer deposition of Rh on itself. The slab was cut from the crystal at rev-vdW-DF2's lattice (a = 3.811 Å), and is 7.6 Å thick, with its lowest 60% of atoms held. In rev-vdW-DF2 its surface energy is 14% above that of the lowest face that was tried, (111). In rev-vdW-DF2's tests of this slab with Cl, CO and an adatom, a finer k-mesh than the energies' moved an energy of adsorption by up to 0.01 eV (0.6%), a wider cell (where the site was the same) by 0.007 eV (0.4%), and more held layers by 0.02 eV (1.1%), where the percentages are of those energies' mean size.", "method": "Plane-wave PAW DFT in our DFT code. rev-vdW-DF2 made the structures and vibrations, from starts that learned potentials proposed, and r²SCAN+rVV10, optB88-vdW and RPBE are single points on those structures. optB88-vdW is close kin to rev-vdW-DF2, so their agreement shows little, and RPBE has no dispersion, so it binds large fragments too weakly. A star marks what is adsorbed. Each fragment is alone in its cell on a clean face, where a film that grows is crowded and rough. Energies are electronic, with no zero-point energy unless they say so. The slab is Rh80, with its lowest 48 atoms held, in a cell of 1.16 nm² by 25 Å, with a dipole correction. Its k-mesh is 2×2 shifted for structures and 3×3 for energies, which are extrapolated from a Gaussian smearing of 0.2 eV. Each energy had a search for lower electronic states. rev-vdW-DF2's also tested for a magnet, and the other methods have spin only where it found one. Wavenumbers are with the slab held still, so by the reduced mass the stretch of a bond to one of its atoms is too low, by up to about half where that atom is much the lighter. Reactants and products are each at their lowest found, and apart, from runs that aren't among those timed here. Atoms count as bonded within 1.22 times the sum of their covalent radii plus 0.1 Å, and hollows of different stacking aren't told apart.", "search": "The learned potential PET-MAD began 18 scans and 40 guesses with the bonds half made, and refined the lowest, which it also tried at 24 other places. Another learned potential climbed from 32 copies of the lowest tops. DFT tried 4 of the lowest paths, and a lower one may exist. Moves between sites and conformers are taken to be faster than the step. One calculator jumped between all these structures, which is the likely cause of any warning on its trajectory's energy.", "known_errors": ["Against 15 barriers of small molecules on Ru, Rh, Ir and NiAl, derived from measurements (three are those of functionals that match molecular beams, one of them RPBE), the mean absolute error was 0.41 eV (46% of the mean size) in rev-vdW-DF2, 0.50 (55%) in r²SCAN+rVV10, 0.35 (39%) in optB88-vdW and 0.16 (18%) in RPBE. On average rev-vdW-DF2 put the 7 from the gas 0.56 eV (77%) too low, the 5 splittings on the surface 0.29 eV (31%) too low and the 3 recombinations 0.28 eV (22%) too high. In rev-vdW-DF2, 29 differences between them of over 0.2 eV (0.87 on average) were 58% off, and 86% had the right sign. So rev-vdW-DF2 missed our pass mark (0.2 eV and 25%, with differences under 50% off and 85% right in sign). RPBE met it. Trends between faces are barely tested. No measured case had a halogen, a precursor or a large ligand, or was on Mo or a silicide.", "A random 162 steps were searched again on PET-MAD alone, about three times as hard and from another seed. In rev-vdW-DF2 its top was over 0.1 eV lower (about 14% of a typical barrier) in 24, and that much higher in 11. Only 10 of the lower ones were converged saddles that lead to the products, and those were at most 0.5 eV lower.", "As a test of the program alone, VASP made r²SCAN+rVV10 single points on the same structures for 1099 steps of smaller fragments without spin. Its barriers differed from our DFT code's by a mean 0.004 eV (0.6% of their mean size), and by at most 0.03."], "outcome": "The top is a saddle that was converged on DFT's forces, with a negative curvature along its mode. DFT relaxations from its two sides gave the structures before and after it. Those could stop at 0.05 eV/Å, so either may be a shelf and no true minimum.", "top_above_the_reactants_eV": {"rev-vdW-DF2": 1.02, "r²SCAN+rVV10": 1.02, "optB88-vdW": 1.11, "RPBE": 1.03, "range": "0.09 eV, 9% of their mean size (0.09 eV without RPBE)"}, "reaction_energy_eV": {"rev-vdW-DF2": -0.47, "r²SCAN+rVV10": -0.67, "optB88-vdW": -0.37, "RPBE": -0.35, "range": "0.32 eV, 69% of their mean size (0.30 eV without RPBE)", "signs": "agree"}, "rates": {"about": "By transition-state theory, at kT/h over the highest in free energy of the top and the two sides, with no tunnelling, diffusion or count of equivalent paths. Where two fragments meet, a constant is per site, and is to be multiplied by both coverages. The adsorbate's atoms vibrate harmonically on a rigid slab, with imaginary modes and those under 50 cm⁻¹ raised to that, which understates the entropy of what is loosely bound.", "°C": [200, 300, 400], "forward": {"rev-vdW-DF2_zero_point_change_to_the_top_eV": -0.07, "rev-vdW-DF2_prefactor_over_the_top_at_300_°C_per_s": "1.3e+13", "log10_rate_constant_per_s": {"rev-vdW-DF2": [2.9, 4.8, 6.1], "r²SCAN+rVV10": [2.9, 4.8, 6.1], "optB88-vdW": [2.0, 4.0, 5.4], "RPBE": [2.9, 4.7, 6.0], "range": [0.9, 0.8, 0.7], "range_without_RPBE": [0.9, 0.8, 0.7]}}, "backward": {"rev-vdW-DF2_zero_point_change_to_the_top_eV": -0.01, "rev-vdW-DF2_prefactor_over_the_top_at_300_°C_per_s": "1.3e+13", "log10_rate_constant_per_s": {"rev-vdW-DF2": [-2.8, 0.0, 2.0], "r²SCAN+rVV10": [-4.8, -1.7, 0.6], "optB88-vdW": [-2.5, 0.2, 2.2], "RPBE": [-1.5, 1.1, 2.9], "range": [3.3, 2.8, 2.3], "range_without_RPBE": [2.3, 1.9, 1.6]}}}, "in_rev-vdW-DF2": {"apart": {"CHCHCCCHCHCCH*": "C to 2 Rh (×5); C to 1 Rh", "C2H2*": "C to 2 Rh (×2)", "CHCCHCHCC*": "C to 4 Rh; C to 2 Rh (×3); C to 1 Rh (×2)"}, "along_the_path": {"before": {"eV_against_the_top_on_the_structures_mesh": -0.98, "parting_C9–C10_Å": 1.43, "bonded": "C to 2 Rh (×5); C to 1 Rh"}, "top": {"eV_against_the_top_on_the_structures_mesh": 0.0, "parting_C9–C10_Å": 1.81, "bonded": "C to 2 Rh (×5); C to 4 Rh"}, "after": {"eV_against_the_top_on_the_structures_mesh": -0.48, "parting_C9–C10_Å": 2.44, "bonded": "C to 2 Rh (×5); C to 4 Rh"}}, "at_the_top": {"bonds_to_the_slab_Å": {"C1–Rh(s)": [2.05, 2.08], "C3–Rh(s)": [2.07, 2.1], "C8–Rh(s)": [2.06, 2.1], "C9–Rh(s)": [1.95, 2.01, 2.32, 2.44], "C10–Rh(s)": [2.14, 2.21], "C12–Rh(s)": [2.05, 2.07]}, "own_bonds_Å": {"C1–C3": 1.43, "C3–C4": 1.46, "C4–C6": 1.37, "C6–C8": 1.44, "C8–C9": 1.39, "C9–C10": 1.81, "C10–C12": 1.44}, "bader_charge_e": -0.96, "bader_charges_e": {"C1": -0.22, "C3": -0.19, "C4": -0.01, "C6": 0.02, "C8": -0.21, "C9": -0.22, "C10": -0.21, "C12": -0.2}, "work_function_eV": {"clean": 5.37, "with_it": 4.54}, "d_band_centre_of_the_bonded_atoms_when_clean_eV": -1.69, "largest_move_of_a_slab_atom_Å": 0.23, "wavenumbers_cm-1": "392i 132 181 193 246 271 334 335 352 391 411 431 452 464 553 571 591 664 701 712 736 798 884 899 974 1037 1048 1073 1108 1176 1222 1318 1455 1470 2918 2942 2988 3052 3074", "structure_Å": "C1 0.00 0.00 1.51; H2 0.00 0.59 2.44; C3 -0.03 -1.42 1.56; C4 -0.09 -2.25 2.76; H5 0.55 -2.01 3.62; C6 -1.02 -3.25 2.79; H7 -1.18 -3.90 3.65; C8 -1.79 -3.41 1.59; C9 -3.06 -3.54 1.05; C10 -4.73 -3.40 1.73; H11 -4.41 -3.34 2.78; C12 -6.15 -3.46 1.49; H13 -6.78 -3.46 2.39; Rh(s) -1.37 0.62 0.07; Rh(s) 1.30 0.63 0.05; Rh(s) -1.38 -2.04 0.11; Rh(s) 1.30 -2.07 0.06; Rh(s) -1.38 -4.80 0.07; Rh(s) -4.16 -4.89 0.20; Rh(s) -4.11 -2.07 0.16; Rh(s) -6.81 -4.77 0.06; Rh(s) -6.79 -2.10 0.06"}}, "run_times": ["a search for a fragment's poses with the learned potential PET-MAD (93 atoms): 1,079 s on 16 vCPUs (AMD EPYC).", "a search for a step's saddles with the learned potential PET-MAD (93 atoms): 1,078 s on 16 vCPUs (AMD EPYC).", "rev-vdW-DF2 search for a saddle and its ends in our DFT code, with the learned potential PET-MAD choosing the steps, 2 runs (93 atoms): 847 to 1,791 s each on 16 vCPUs (AMD EPYC, Intel Xeon).", "rev-vdW-DF2 relaxation of a slab in our DFT code (80 atoms): 67 s on 16 vCPUs (Intel Xeon).", "rev-vdW-DF2 single point on a slab in our DFT code, with a search for lower electronic states, 3 runs (80 to 93 atoms): 36 to 1,208 s each on 16 vCPUs (AMD EPYC, Intel Xeon).", "r²SCAN+rVV10 single point on a slab in our DFT code, with a search for lower electronic states, 2 runs (80 to 93 atoms): 157 to 229 s each on 16 vCPUs (AMD EPYC).", "optB88-vdW single point on a slab in our DFT code, with a search for lower electronic states, 2 runs (80 to 93 atoms): 88 to 129 s each on 16 vCPUs (Intel Xeon).", "RPBE single point on a slab in our DFT code, with a search for lower electronic states, 2 runs (80 to 93 atoms): 150 to 153 s each on 16 vCPUs (Intel Xeon).", "searches for saddles and their ends with a learned potential, and not DFT (93 atoms): 15 s on one shared H100.", "rev-vdW-DF2 force constants of an adsorbate by finite differences in our DFT code, 3 runs (93 atoms): 986 to 1,493 s each on 16 vCPUs (Intel Xeon)."]}